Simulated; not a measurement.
{"formula": "Sc2ZrGa6", "space_group": "P6/mmm", "property": "orbital make-up of the electronic states", "method": {"name": "r²SCAN, with Löwdin's projections of the states", "program": "our DFT code", "known_error": "In our tests on 61 crystals, our DFT code and VASP agreed within 0.05 eV on a centre and 1 point on a share nine times in ten, but another choice of orbitals often changes a share by 10 to 60% of itself, and typically moves a centre by 0.1 eV, or by 0.3 for an early metal's d and 0.7 for a metal's p."}, "notes": ["Our DFT code projects the states on free atoms' orbitals, made orthogonal by Löwdin's method, and our own script averages over energy, so counts and shares are approximate.", "A shell's centre is the mean energy of the middle 80% of its filled states, over all its element's atoms, and its marks are the means around their 10% and 90% points. Its count includes its share of the bonds, so a formally empty shell has one too.", "Energies are from the Fermi level, and states are counted down to −17 eV. A shell may have gaps between its marks, so its centre is a mean and needn't be a level. Weight in a distant band can pull a mark far out, and the centre too.", "Densities of states are of both spins, and are converged to about 5%, except beside narrow peaks and in dips. Those at the Fermi level are averaged over about 0.1 eV, so beside a steep edge they take in its tail.", "The rest of the states lies in shells that aren't named, such as most elements' outer s, or in no orbital, as between the atoms. Most metals' empty p shells aren't projected on, so their neighbours' counts and shares take in part of that weight.", "The d shell of Sc is wide enough to take in part of the neighbours' states, so its weight in the filled states and at the Fermi level can be too high."], "structure": {"cell": {"a": 7.359, "c": 3.352}, "sites": [["Sc", "2c", "1/3", "2/3", 0], ["Zr", "1a", 0, 0, 0], ["Ga", "6k", 0.3338, 0, 0.5]], "relaxed_in": "r²SCAN", "starting_structure": "a calculated one from the Alexandria database"}, "values": {"filled_shells": {"Sc 3d": {"electrons_per_atom": 2.0, "centre_eV": -2.03, "lower_mark_eV": -6.5, "upper_mark_eV": -0.3}, "Zr 4d": {"electrons_per_atom": 3.2, "centre_eV": -2.37, "lower_mark_eV": -6.8, "upper_mark_eV": -0.5}, "Ga 4s": {"electrons_per_atom": 1.0, "centre_eV": -7.79, "lower_mark_eV": -10.3, "upper_mark_eV": -3.7}, "Ga 4p": {"electrons_per_atom": 2.3, "centre_eV": -3.84, "lower_mark_eV": -8.4, "upper_mark_eV": -1.2}}, "states_at_the_fermi_level_per_eV_per_atom": 0.31, "mean_states_per_eV_per_atom_in_ranges_from_the_fermi_level": {"−1.5 to 0 eV": 0.4, "−0.3 to 0 eV": 0.35, "0 to 0.3 eV": 0.31, "0 to 1.5 eV": 0.48}, "shares_at_the_fermi_level_percent": {"Sc 3d": 39, "Ga 4p": 29, "Zr 4d": 21, "Ga 4s": 7, "the rest": 3}, "states_at_the_fermi_level_per_eV_per_atom_of_its_element": {"Sc 3d": 0.54, "Zr 4d": 0.59, "Ga 4s": 0.032, "Ga 4p": 0.13}}, "ground_state": {"method": "r²SCAN", "program": "our DFT code", "energy_above_hull_meV_per_atom": 41, "magnetic_order": "none"}, "notes_on_the_results": {"notes": ["Within 1.5 eV of the Fermi level the density of states, per eV and atom and averaged over about 0.1 eV, is highest (0.90) at the upper end of that range. Within 1.5 eV of the Fermi level it is lowest (0.31) at +0.20 eV."]}, "run_times": {"this_property": ["Our DFT code, r²SCAN single point with density of states (9 atoms, 396 k-points, 2,420-point k-mesh for the density of states): 13 s on 16 vCPUs (AMD EPYC)."]}}